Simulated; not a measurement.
{"subject": "A step of wet etching: the Si–Si bond of Si(BH₃⁻)(SiH₃)(OH)–SiH₃, attacked in water by HF, with 3 further water molecules", "context": "The cluster is a free molecule that stands for one site of silicon with boron, with no lattice to hold it. The etchant is met in dilute HF. Clusters and etchants are crossed systematically, so this needn't be a workable etch, and one step's rate isn't a film's etch rate.", "cluster_smiles": "[BH3-][Si:1](O)([SiH3])[SiH3:2]", "etchant_smiles": "[FH:3]", "numbered_atoms": "1 is the centre, 2 leaves it, and 3 or an atom like it attacks. Protons on N, O, S and halogens are free to move, so the names are of the starting forms.", "total_charge": -1, "method": {"search": "A learned potential (OrbMol-v2), with a correction for the solvent that we fitted to DFT, searched at random for the complexes, intermediates and saddles, with protons passing directly or by way of the other molecules. It kept only paths on which the named etchant breaks the named bond, though a water may bind the centre too, and which leave the cluster's other bonds whole. So an attack by another of the molecules, on another bond or on a capping group may be faster. Most of that search ran on a quicker network that we taught to copy the potential, which then refined the lowest. All structures are closed shells, so no path by way of radicals, or of the solid's own electrons and holes, was searched.", "structures_and_vibrations": "B3LYP-D4 in PySCF, in a C-PCM continuum of water with SMD's radii (but at least 2 Å for metals), then converged the lowest candidates, followed each saddle downhill to both its ends by relaxations in short steps, and gave the vibrations, by differences of its forces. Its basis is def2-SVP on H to F, and def2-TZVP on heavier atoms without the main groups' f functions, with diffuse functions on N, chalcogens and halogens. Every structure, vibration and energy here is from DFT or beyond. ", "energies": "Final energies are single points by PySCF, in the def2-TZVPD basis with density fitting, in SMD's continuum of water at 25 °C, with SMD18's radii for Br and I and at least 2 Å for each metal. Elements past Kr have def2's scalar-relativistic core potentials, and there is no other relativity, no spin–orbit coupling and no counterpoise correction. The second continuum is C-PCM, with 1.2 times the van der Waals radii (1.32 Å for H, and at least 2.4 Å for metals) and no surface tensions. The values in a vacuum are on the same structures. There most ions with two or more negative charges don't bind their last electrons, which only the basis holds in. CCSD(T) is a composite estimate of its basis limit in a vacuum, with ωB97M-V's solvation energy added: Hartree–Fock in quadruple zeta, MP2's correlation extrapolated from triple and quadruple zeta (both by PySCF), and Psi4's DLPNO-CCSD(T) less its local MP2 in triple zeta, with its normal cut-offs, but for a tight one on pairs and looser ones on triples. The bases are jun-cc-pV(n+d)Z for H, B to F and Al to Cl, cc-pwCVnZ for the d block, and aug-cc-pwCVnZ less its highest diffuse shell for the heavier p block, with core potentials from Cu on. The d block's outer cores and the heavier p block's d shells are correlated, and other cores are frozen. On 14 small reactions of ours, the local approximation was 0.014 eV (0.6% of their mean size) from canonical CCSD(T) on average, and at most 0.04 eV (3%), and bound every complex a little too weakly.", "charges_and_bond_orders": "Charges, Wiberg's bond orders (both in intrinsic atomic orbitals) and frontier levels are ωB97M-V's in SMD. Atoms are numbered by their lines in that point's own structure, and angles are in degrees.", "free_energies": "A free energy adds to each method's energy the zero-point and thermal terms of a rigid rotor and harmonic oscillator, with Grimme's free-rotor entropy for soft modes, at 1 mol/L. Each state is the lowest arrangement that was found for it, with no symmetry number or entropy of conformers, so values are for one bond. Changes of conformer and of hydrogen bonds, the moves of protons away from an intermediate's centre or within the reactants' and products' complexes, and a metal's uptake of water are all taken to be fast.", "barriers_and_rates": "The barrier is the largest rise in free energy along the path, from the separate reactants, their complex, or any intermediate that is reached before that rise's top. B3LYP-D4, with estimated thermal terms, judges which minima off the path are so reached. But where such a minimum seemed deep enough to raise the barrier, and its way in lay within about 30 kJ/mol of that top, ωB97M-V at 25 °C settles it for all methods. Every method's barrier is along the path that is lowest by ωB97M-V, which needn't be its own lowest. Rates are Eyring's, with no tunnelling or recrossing. The continuum is that of pure water at 25 °C at every temperature, which is a rough stand-in for a hot or concentrated bath, and its own entropy is counted in the energy. Bringing molecules together costs a gas's entropy here, so a barrier from the separate reactants probably grows too fast with temperature, by roughly 15 kJ/mol in 100 K, and these rates give no reliable activation energy."}, "known_errors": "These calculations missed their check against measurements, in every method. On 31 measured rates of molecules in water, ωB97M-V's barriers are 13 kJ/mol (17%) off on average, which is over a hundredfold in rate. It orders 49 of 53 clearly different pairs of molecules' rates rightly, but its differences are about as far off as the measured ones are large. Against 19 etch rates of Si, Ge and their compounds, each taken as one site's barrier, it's 27 kJ/mol (30%) off, and orders only 16 of 21 clear pairs rightly, so it doesn't predict selectivities. Its 22 activation energies are 30 kJ/mol (51%) too low on average. No molecule tested an oxidation, fluoride's attack on Si, or any bond of Si or Ge but Si–O, and nothing tested HfO₂, ZrO₂, a low-k film or any III–V compound but AlN. For Si–Si and Si–H bonds, ωB97M-V's barriers are 4 kJ/mol (5%) off on average against five etch rates of silicon, in baths with no oxidant. In our own tests, three new searches in place of the one, with an earlier and less thorough way of following them up, moved 102 barriers by 4 kJ/mol (6%) on average, 13 of them by over 10, and by at most 26. Converging and vibrating the structures again in a triple-zeta basis on every atom moved 21 smaller cases' barriers by 1.2 kJ/mol (1.4%) on average, and by at most 4. The forces leave out the grid's response. Adding it, on a finer grid, moved 34 structures' free energies by 0.3 kJ/mol on average (0.4% of a typical barrier), and by at most 3.", "separate_reactants": {"about": "The zero of every level is the cluster alone at 1 mol/L, and the etchant together with its waters at 1 mol/L, each in the continuum.", "cluster": {"centre": "Si2", "centre's_charge": 0.69, "centre's_neighbours": [{"atoms": "Si2–Si5", "group": "SiH₃, which leaves", "length_ang": 2.366, "bond_order": 0.94, "charge": 0.3}, {"atoms": "Si2–B1", "group": "BH₃", "length_ang": 2.0, "bond_order": 1.02, "charge": -0.73, "angle_from_the_leaving_atom": 115}, {"atoms": "Si2–O3", "group": "OH", "length_ang": 1.711, "bond_order": 0.7, "charge": -0.91, "hydrogen_bonds_accepted": 0, "angle_from_the_leaving_atom": 107}, {"atoms": "Si2–Si4", "group": "SiH₃", "length_ang": 2.365, "bond_order": 0.94, "charge": 0.3, "angle_from_the_leaving_atom": 102}], "highest_filled_eV": -8.431, "lowest_empty_eV": 0.899}, "etchant_with_its_waters": {"molecules": "HF + 3 H₂O", "highest_filled_eV": -11.694}}, "mechanism": "direct: no adduct of the new group was found to lie on the path", "lowest_path_found": [{"point": "the reactants' complex", "molecules": "BSi₃H₁₀O⁻ + HF + 3 H₂O", "free_energy_at_25_C_kJ_per_mol": {"ωB97M-V": 18.2, "PBE0-D3(BJ)": 13.4, "r²SCAN-D4": 14.7, "LC-ωPBE-D3(BJ)": 16.5, "CCSD(T)": 21.3, "ωB97M-V in C-PCM": 17.3}, "energy_without_thermal_terms_by_ωB97M-V_kJ_per_mol": -34.0, "centre": "Si2", "centre's_charge": 0.64, "centre's_neighbours": [{"atoms": "Si2–Si5", "group": "SiH₃, which leaves", "length_ang": 2.361, "bond_order": 0.96, "charge": 0.33}, {"atoms": "Si2–B1", "group": "BH₃", "length_ang": 1.998, "bond_order": 1.02, "charge": -0.72, "angle_from_the_leaving_atom": 117}, {"atoms": "Si2–O3", "group": "OH", "length_ang": 1.733, "bond_order": 0.66, "charge": -0.82, "hydrogen_bonds_accepted": 1, "angle_from_the_leaving_atom": 104}, {"atoms": "Si2–Si4", "group": "SiH₃", "length_ang": 2.365, "bond_order": 0.94, "charge": 0.3, "angle_from_the_leaving_atom": 103}]}, {"point": "saddle 1", "what": "Between the two ends of its descents, Si2–F6 forms, Si2–Si5 breaks, H23 moves from F6 to O8 and H26 moves from O8 to O9.", "unstable_mode_per_cm": "60i", "that_mode_mostly_changes": ["Si2–Si5"], "free_energy_at_25_C_kJ_per_mol": {"ωB97M-V": 97.2, "PBE0-D3(BJ)": 103.1, "r²SCAN-D4": 99.4, "LC-ωPBE-D3(BJ)": 117.0, "CCSD(T)": 111.8, "ωB97M-V in C-PCM": 103.6}, "energy_without_thermal_terms_by_ωB97M-V_kJ_per_mol": 35.6, "centre": "Si2", "centre's_charge": 1.12, "centre's_neighbours": [{"atoms": "Si2–Si5", "group": "SiH₃, which leaves", "length_ang": 3.175, "bond_order": 0.24, "charge": -0.22}, {"atoms": "Si2–B1", "group": "BH₃", "length_ang": 2.003, "bond_order": 0.99, "charge": -0.79, "angle_from_the_leaving_atom": 85}, {"atoms": "Si2–O3", "group": "OH", "length_ang": 1.733, "bond_order": 0.63, "charge": -0.85, "hydrogen_bonds_accepted": 1, "angle_from_the_leaving_atom": 81}, {"atoms": "Si2–Si4", "group": "SiH₃", "length_ang": 2.351, "bond_order": 0.94, "charge": 0.31, "angle_from_the_leaving_atom": 76}, {"atoms": "Si2–F6", "group": "F", "length_ang": 1.722, "bond_order": 0.5, "charge": -0.61, "hydrogen_bonds_accepted": 1, "angle_from_the_leaving_atom": 170}], "other_changing_bonds": [{"atoms": "O9–H26", "length_ang": 1.023, "bond_order": 0.66}]}, {"point": "intermediate 1", "what": "an intermediate with the bond broken and a new group on the centre", "molecules": "BSi₂H₇OF⁻ + SiH₃⁻ + H₃O⁺ + 2 H₂O", "free_energy_at_25_C_kJ_per_mol": {"ωB97M-V": 64.3, "PBE0-D3(BJ)": 67.3, "r²SCAN-D4": 62.7, "LC-ωPBE-D3(BJ)": 82.2, "CCSD(T)": 75.7, "ωB97M-V in C-PCM": 67.7}, "energy_without_thermal_terms_by_ωB97M-V_kJ_per_mol": 15.4, "centre": "Si2", "centre's_charge": 1.23, "centre's_neighbours": [{"atoms": "Si2–Si5", "group": "SiH₃, which leaves", "length_ang": 4.288, "bond_order": 0, "charge": -0.24}, {"atoms": "Si2–B1", "group": "BH₃", "length_ang": 1.981, "bond_order": 1.0, "charge": -0.79, "angle_from_the_leaving_atom": 143}, {"atoms": "Si2–O3", "group": "OH", "length_ang": 1.687, "bond_order": 0.72, "charge": -0.86, "hydrogen_bonds_accepted": 1, "angle_from_the_leaving_atom": 42}, {"atoms": "Si2–Si4", "group": "SiH₃", "length_ang": 2.378, "bond_order": 0.92, "charge": 0.26, "angle_from_the_leaving_atom": 66}, {"atoms": "Si2–F6", "group": "F", "length_ang": 1.671, "bond_order": 0.57, "charge": -0.61, "hydrogen_bonds_accepted": 0, "angle_from_the_leaving_atom": 102}]}, {"point": "saddle 2", "what": "Between the two ends of its descents, H13 moves from O3 to Si5 and H26 moves from O9 to O3.", "unstable_mode_per_cm": "944i", "that_mode_mostly_changes": ["Si5–H13", "O3–H13", "O3–H26", "O9–H26"], "free_energy_at_25_C_kJ_per_mol": {"ωB97M-V": 59.3, "PBE0-D3(BJ)": 58.2, "r²SCAN-D4": 49.1, "LC-ωPBE-D3(BJ)": 72.3, "CCSD(T)": 70.8, "ωB97M-V in C-PCM": 59.4}, "energy_without_thermal_terms_by_ωB97M-V_kJ_per_mol": 24.9, "note": "By ωB97M-V, with the thermal terms, it lies under a neighbouring minimum, and so is no barrier from that side.", "centre": "Si2", "centre's_charge": 1.22, "centre's_neighbours": [{"atoms": "Si2–Si5", "group": "SiH₃, which leaves", "length_ang": 4.212, "bond_order": 0, "charge": -0.08}, {"atoms": "Si2–B1", "group": "BH₃", "length_ang": 1.983, "bond_order": 1.0, "charge": -0.79, "angle_from_the_leaving_atom": 140}, {"atoms": "Si2–O3", "group": "OH", "length_ang": 1.68, "bond_order": 0.73, "charge": -0.86, "hydrogen_bonds_accepted": 1, "angle_from_the_leaving_atom": 39}, {"atoms": "Si2–Si4", "group": "SiH₃", "length_ang": 2.378, "bond_order": 0.92, "charge": 0.26, "angle_from_the_leaving_atom": 67}, {"atoms": "Si2–F6", "group": "F", "length_ang": 1.672, "bond_order": 0.57, "charge": -0.61, "hydrogen_bonds_accepted": 0, "angle_from_the_leaving_atom": 105}], "other_changing_bonds": [{"atoms": "O3–H13", "length_ang": 1.147, "bond_order": 0.48}, {"atoms": "O3–H26", "length_ang": 1.278, "bond_order": 0.35}, {"atoms": "Si5–H13", "length_ang": 1.939, "bond_order": 0.43}, {"atoms": "O9–H26", "length_ang": 1.146, "bond_order": 0.48}]}, {"point": "the products' complex", "molecules": "BSi₂H₇OF⁻ + SiH₄ + 3 H₂O", "free_energy_at_25_C_kJ_per_mol": {"ωB97M-V": -97.4, "PBE0-D3(BJ)": -71.2, "r²SCAN-D4": -82.8, "LC-ωPBE-D3(BJ)": -81.9, "CCSD(T)": -90.1, "ωB97M-V in C-PCM": -95.8}, "energy_without_thermal_terms_by_ωB97M-V_kJ_per_mol": -145.1, "centre": "Si2", "centre's_charge": 1.24, "centre's_neighbours": [{"atoms": "Si2–Si5", "group": "SiH₄, which leaves", "length_ang": 4.535, "bond_order": 0, "charge": 0.58}, {"atoms": "Si2–B1", "group": "BH₃", "length_ang": 1.977, "bond_order": 1.01, "charge": -0.79}, {"atoms": "Si2–O3", "group": "OH", "length_ang": 1.682, "bond_order": 0.73, "charge": -0.9, "hydrogen_bonds_accepted": 1}, {"atoms": "Si2–Si4", "group": "SiH₃", "length_ang": 2.383, "bond_order": 0.9, "charge": 0.24}, {"atoms": "Si2–F6", "group": "F", "length_ang": 1.674, "bond_order": 0.57, "charge": -0.61, "hydrogen_bonds_accepted": 0}]}], "barrier": {"at_25_C_kJ_per_mol": {"ωB97M-V": 97.2, "PBE0-D3(BJ)": 103.1, "r²SCAN-D4": 99.4, "LC-ωPBE-D3(BJ)": 117.0, "CCSD(T)": 111.8, "ωB97M-V in C-PCM": 103.6}, "range_over_the_methods_kJ_per_mol": 19.8, "that_range_as_percent_of_ωB97M-V's_barrier": 20, "by_ωB97M-V_it_runs": "from the separate reactants to saddle 1", "its_parts_by_ωB97M-V_kJ_per_mol": {"energy_in_a_vacuum": 40.5, "the_continuum": -5.0, "zero_point_energy": 8.1, "thermal_enthalpy": -2.0, "minus_T_times_entropy": 55.6}, "the_same_rise_by_the_structures'_B3LYP-D4_kJ_per_mol": 112.2}, "rates": [{"celsius": 25, "barrier_by_ωB97M-V_kJ_per_mol": 97.2, "log10_of_the_rate_per_second_with_1_mol_per_L_of_etchant": {"ωB97M-V": -4.2, "PBE0-D3(BJ)": -5.3, "r²SCAN-D4": -4.6, "LC-ωPBE-D3(BJ)": -7.7, "CCSD(T)": -6.8, "ωB97M-V in C-PCM": -5.4}, "log10_of_the_dilute_rate_constant_from_the_separate_reactants_by_ωB97M-V_L_per_mol_s": -4.2}, {"celsius": 80, "barrier_by_ωB97M-V_kJ_per_mol": 107.8, "log10_of_the_rate_per_second_with_1_mol_per_L_of_etchant": {"ωB97M-V": -3.1, "PBE0-D3(BJ)": -3.9, "r²SCAN-D4": -3.4, "LC-ωPBE-D3(BJ)": -6.0, "CCSD(T)": -5.2, "ωB97M-V in C-PCM": -4.0}}], "another_path": {"mechanism": "associative: the centre takes a new group, and the bond breaks afterwards", "points": ["the reactants' complex", {"point": "saddle 3", "what": "Between the two ends of its descents, Si2–F6 forms, H21 moves from F6 to O9 and H26 moves from O9 to O8.", "unstable_mode_per_cm": "109i", "that_mode_mostly_changes": ["Si2–F6"], "free_energy_at_25_C_kJ_per_mol": {"ωB97M-V": 102.3, "PBE0-D3(BJ)": 104.7, "r²SCAN-D4": 98.7, "LC-ωPBE-D3(BJ)": 109.4, "CCSD(T)": 118.6, "ωB97M-V in C-PCM": 112.3}, "energy_without_thermal_terms_by_ωB97M-V_kJ_per_mol": 44.9, "centre": "Si2", "centre's_charge": 0.82, "centre's_neighbours": [{"atoms": "Si2–Si5", "group": "SiH₃, which leaves", "length_ang": 2.474, "bond_order": 0.79, "charge": 0.13}, {"atoms": "Si2–B1", "group": "BH₃", "length_ang": 2.014, "bond_order": 1.0, "charge": -0.74, "angle_from_the_leaving_atom": 98}, {"atoms": "Si2–O3", "group": "OH", "length_ang": 1.767, "bond_order": 0.61, "charge": -0.82, "hydrogen_bonds_accepted": 1, "angle_from_the_leaving_atom": 93}, {"atoms": "Si2–Si4", "group": "SiH₃", "length_ang": 2.357, "bond_order": 0.93, "charge": 0.3, "angle_from_the_leaving_atom": 91}, {"atoms": "Si2–F6", "group": "F", "length_ang": 2.067, "bond_order": 0.24, "charge": -0.68, "hydrogen_bonds_accepted": 1, "angle_from_the_leaving_atom": 166}], "other_changing_bonds": [{"atoms": "F6–H21", "length_ang": 1.526, "bond_order": 0.15}, {"atoms": "O8–H26", "length_ang": 1.032, "bond_order": 0.64}, {"atoms": "O9–H26", "length_ang": 1.526, "bond_order": 0.19}]}, {"point": "intermediate 2", "what": "an adduct", "molecules": "BSi₃H₁₀OF²⁻ + H₃O⁺ + 2 H₂O", "free_energy_at_25_C_kJ_per_mol": {"ωB97M-V": 94.7, "PBE0-D3(BJ)": 95.6, "r²SCAN-D4": 88.5, "LC-ωPBE-D3(BJ)": 103.7, "CCSD(T)": 108.1, "ωB97M-V in C-PCM": 100.3}, "energy_without_thermal_terms_by_ωB97M-V_kJ_per_mol": 34.2, "centre": "Si2", "centre's_charge": 0.87, "centre's_neighbours": [{"atoms": "Si2–Si5", "group": "SiH₃, which leaves", "length_ang": 2.516, "bond_order": 0.74, "charge": 0.09}, {"atoms": "Si2–B1", "group": "BH₃", "length_ang": 2.021, "bond_order": 0.99, "charge": -0.77, "angle_from_the_leaving_atom": 94}, {"atoms": "Si2–O3", "group": "OH", "length_ang": 1.77, "bond_order": 0.6, "charge": -0.83, "hydrogen_bonds_accepted": 1, "angle_from_the_leaving_atom": 92}, {"atoms": "Si2–Si4", "group": "SiH₃", "length_ang": 2.357, "bond_order": 0.93, "charge": 0.3, "angle_from_the_leaving_atom": 89}, {"atoms": "Si2–F6", "group": "F", "length_ang": 1.932, "bond_order": 0.3, "charge": -0.66, "hydrogen_bonds_accepted": 1, "angle_from_the_leaving_atom": 169}]}, {"point": "saddle 4", "what": "Between the two ends of its descents, Si2–Si5 breaks.", "unstable_mode_per_cm": "55i", "that_mode_mostly_changes": ["Si2–Si5"], "free_energy_at_25_C_kJ_per_mol": {"ωB97M-V": 97.1, "PBE0-D3(BJ)": 102.8, "r²SCAN-D4": 99.2, "LC-ωPBE-D3(BJ)": 116.6, "CCSD(T)": 111.8, "ωB97M-V in C-PCM": 103.7}, "energy_without_thermal_terms_by_ωB97M-V_kJ_per_mol": 35.4, "centre": "Si2", "centre's_charge": 1.12, "centre's_neighbours": [{"atoms": "Si2–Si5", "group": "SiH₃, which leaves", "length_ang": 3.182, "bond_order": 0.23, "charge": -0.23}, {"atoms": "Si2–B1", "group": "BH₃", "length_ang": 2.002, "bond_order": 0.99, "charge": -0.79, "angle_from_the_leaving_atom": 85}, {"atoms": "Si2–O3", "group": "OH", "length_ang": 1.732, "bond_order": 0.63, "charge": -0.85, "hydrogen_bonds_accepted": 1, "angle_from_the_leaving_atom": 81}, {"atoms": "Si2–Si4", "group": "SiH₃", "length_ang": 2.352, "bond_order": 0.94, "charge": 0.31, "angle_from_the_leaving_atom": 75}, {"atoms": "Si2–F6", "group": "F", "length_ang": 1.722, "bond_order": 0.5, "charge": -0.6, "hydrogen_bonds_accepted": 1, "angle_from_the_leaving_atom": 170}]}, "intermediate 1", "saddle 2", "the products' complex"], "barrier_at_25_C_kJ_per_mol": {"ωB97M-V": 102.3, "PBE0-D3(BJ)": 104.7, "r²SCAN-D4": 99.2, "LC-ωPBE-D3(BJ)": 116.6, "CCSD(T)": 118.6, "ωB97M-V in C-PCM": 112.3}}, "net_reaction": {"about": "That bond's reaction with the neutral reagent, between separate molecules in the continuum with no explicit water, each at 1 mol/L but for water, which is pure. Against eight measured equilibria, ωB97M-V's net reactions are 28 kJ/mol (109%) too favourable for the four in which HF replaces a borate's OH, and 6 (47%) off on average for the rest. Against the NBS tables (Wagman et al., J. Phys. Chem. Ref. Data 11, Suppl. 2, 1982), ωB97M-V in SMD hydrates a lone HF 14 kJ/mol (43%) too weakly, and a water 4 kJ/mol (16%) too strongly, which by itself makes the side with HF too high.", "smiles": "F + [BH3-][Si](O)([SiH3])[SiH3] >> [BH3-][Si](O)(F)[SiH3] + [SiH4]", "free_energy_at_25_C_kJ_per_mol": {"ωB97M-V": -148.5, "PBE0-D3(BJ)": -123.8, "r²SCAN-D4": -140.4, "LC-ωPBE-D3(BJ)": -133.9, "CCSD(T)": -140.8, "ωB97M-V in C-PCM": -150.0}, "energy_without_thermal_terms_by_ωB97M-V_kJ_per_mol": -141.9}, "other_saddles_or_held_points": {"about": "These are the structures' own B3LYP-D4 energies, with no thermal terms, above the reactants' complex. None is on the paths above.", "list": [{"between": ["the reactants' complex", "an adduct"], "is_a_saddle": true, "energy_kJ_per_mol": 84.7, "changing_bonds_ang": ["Si–F 2.19", "O–H 1.02", "O–H 1.56"]}, {"between": ["the reactants' complex", "a side reaction's product"], "is_a_saddle": true, "energy_kJ_per_mol": 87.0, "changing_bonds_ang": ["Si–O 1.82", "Si–F 1.88", "O–H 1.20", "O–H 1.22"]}, {"between": ["intermediate 1", "a side reaction's product"], "is_a_saddle": true, "energy_kJ_per_mol": 96.8, "changing_bonds_ang": ["Si–Si 3.13", "O–H 1.48", "O–H 1.05"]}, {"between": ["intermediate 1", "an adduct"], "is_a_saddle": true, "energy_kJ_per_mol": 100.4, "changing_bonds_ang": ["Si–Si 3.12", "O–H 1.41", "O–H 1.07"]}]}, "starts_in_the_search": 8243, "series": ["Si(SiH₃)(OH)R–SiH₃, in which what changes is the group R on the centre", "Si(BH₃⁻)(SiH₃)(OH)–SiH₃ with each etchant"], "structures_ang": {"the separate cluster": ["B 1.246 1.333 1.239", "Si 0.284 0.367 -0.224", "O 0.659 1.012 -1.764", "Si -2.073 0.405 -0.034", "Si 0.738 -1.952 -0.334", "H 2.466 1.209 1.079", "H 0.921 2.526 1.223", "H 0.902 0.811 2.307", "H 0.239 0.589 -2.528", "H -2.618 1.793 0.061", "H -2.786 -0.239 -1.179", "H -2.529 -0.309 1.197", "H 2.199 -2.247 -0.440", "H 0.256 -2.656 0.892", "H 0.095 -2.642 -1.494"], "the reactants' complex": ["B 0.504 -0.212 3.142", "Si 0.095 -0.720 1.254", "O -1.233 0.201 0.627", "Si 1.876 -0.410 -0.272", "Si -0.536 -2.964 0.879", "F -1.287 2.574 0.842", "O -1.954 -0.363 -1.858", "O -0.281 1.328 -3.173", "O 0.375 3.179 -1.251", "H -0.505 -0.395 3.831", "H 1.429 -0.936 3.527", "H 0.847 0.975 3.174", "H -1.535 -0.025 -0.303", "H 3.041 -1.260 0.116", "H 1.550 -0.758 -1.687", "H 2.368 1.000 -0.290", "H -0.964 -3.231 -0.526", "H -1.667 -3.395 1.754", "H 0.603 -3.884 1.164", "H 0.537 0.847 -3.374", "H -1.688 -1.273 -2.062", "H -1.340 0.213 -2.386", "H -0.020 1.993 -2.487", "H -1.274 1.531 0.768", "H -0.207 3.016 -0.477", "H 1.267 2.970 -0.933"], "saddle 1": ["B -0.181 -0.076 1.769", "Si 0.899 -0.434 0.121", "O 0.241 0.065 -1.403", "Si 2.301 -2.291 -0.215", "Si -1.108 -2.849 -0.346", "F 2.079 0.820 0.091", "O -2.422 1.965 0.676", "O 1.266 3.424 -0.268", "O -0.846 2.369 -1.308", "H -0.022 1.119 2.045", "H 0.231 -0.779 2.696", "H -1.378 -0.316 1.582", "H -0.371 -0.633 -1.702", "H 3.749 -2.005 0.077", "H 1.943 -3.436 0.669", "H 2.283 -2.781 -1.624", "H -1.203 -4.180 -1.095", "H -2.576 -2.444 -0.476", "H -1.178 -3.408 1.067", "H -0.447 1.421 -1.430", "H -1.946 1.228 1.125", "H -3.278 1.592 0.411", "H 1.705 2.563 -0.094", "H 1.846 3.889 -0.890", "H -1.526 2.267 -0.543", "H -0.062 2.911 -0.937"], "intermediate 1": ["B -1.092 -2.596 -0.658", "Si -1.348 -0.696 -1.158", "O -1.228 0.369 0.145", "Si 0.029 0.192 -2.881", "Si 0.088 3.272 -0.395", "F -2.883 -0.394 -1.745", "O 2.104 1.314 2.024", "O 0.444 -2.656 2.204", "O -0.026 -0.128 2.315", "H -1.758 -2.856 0.348", "H -1.426 -3.313 -1.604", "H 0.116 -2.750 -0.439", "H -0.918 1.330 -0.060", "H -0.509 1.408 -3.552", "H 1.397 0.521 -2.386", "H 0.209 -0.832 -3.955", "H 1.476 3.291 0.267", "H 0.553 3.766 -1.758", "H -0.373 4.616 0.160", "H 0.064 -2.846 1.317", "H 1.869 2.001 1.365", "H 2.843 0.828 1.624", "H -0.106 -3.156 2.829", "H 0.190 -1.130 2.329", "H 0.844 0.397 2.223", "H -0.557 0.047 1.439"], "saddle 2": ["B -1.071 -2.605 -0.718", "Si -1.357 -0.688 -1.141", "O -0.935 0.376 0.088", "Si -0.356 0.178 -3.116", "Si 0.484 3.047 -0.513", "F -2.972 -0.342 -1.406", "O 1.714 1.624 2.714", "O 0.741 -2.640 2.005", "O -0.179 -0.193 2.319", "H -1.648 -2.883 0.337", "H -1.498 -3.297 -1.646", "H 0.150 -2.774 -0.610", "H -0.452 1.384 -0.167", "H -0.802 1.547 -3.503", "H 1.132 0.207 -3.023", "H -0.686 -0.711 -4.271", "H 1.421 3.484 0.611", "H 1.455 3.137 -1.672", "H -0.274 4.345 -0.700", "H 0.322 -2.822 1.135", "H 1.638 2.248 1.966", "H 2.617 1.274 2.653", "H 0.332 -3.274 2.615", "H 0.209 -1.122 2.278", "H 0.573 0.449 2.500", "H -0.557 0.050 1.264"], "the products' complex": ["B -1.546 2.360 -0.333", "Si -1.506 0.471 -0.916", "O -0.254 0.155 -1.995", "Si -1.419 -1.294 0.682", "Si 0.345 1.715 3.033", "F -2.872 0.037 -1.779", "O 2.255 0.426 -0.849", "O 2.371 -2.316 -0.712", "O 0.324 -2.445 -2.526", "H -0.486 2.599 0.253", "H -2.502 2.526 0.431", "H -1.658 3.075 -1.336", "H 1.291 1.250 1.991", "H -2.477 -1.161 1.726", "H -1.606 -2.639 0.059", "H -0.113 -1.336 1.401", "H -0.999 1.142 2.798", "H 0.275 3.196 3.025", "H 0.839 1.264 4.361", "H 2.124 0.830 0.023", "H 1.361 0.439 -1.268", "H -0.363 -3.042 -2.191", "H 2.424 -1.327 -0.706", "H 3.230 -2.614 -1.047", "H 1.067 -2.515 -1.875", "H -0.104 -0.793 -2.249"], "saddle 3": ["B -0.884 -2.120 -2.366", "Si -0.226 -0.832 -0.965", "O -0.130 -1.322 0.730", "Si -0.015 1.491 -1.305", "Si 2.202 -1.136 -1.328", "F -2.103 -0.257 -0.315", "O 1.453 1.953 2.683", "O -0.540 0.269 2.626", "O -2.581 1.358 1.572", "H -2.116 -2.134 -2.485", "H -0.361 -1.774 -3.436", "H -0.472 -3.251 -2.068", "H 0.669 -1.831 0.933", "H 1.104 1.846 -2.234", "H 0.306 2.208 -0.030", "H -1.218 2.190 -1.854", "H 2.595 -0.906 -2.760", "H 2.746 -2.511 -1.035", "H 3.153 -0.245 -0.569", "H 2.302 1.502 2.817", "H -2.484 0.734 0.782", "H 1.519 2.348 1.797", "H -0.349 -0.408 1.844", "H 0.235 0.922 2.656", "H -3.422 1.126 1.995", "H -1.381 0.782 2.317"], "intermediate 2": ["B -0.202 -0.054 1.717", "Si 0.587 -0.708 -0.025", "O -0.004 -0.045 -1.556", "Si 2.432 -2.164 -0.201", "Si -0.936 -2.703 -0.190", "F 1.887 0.707 -0.220", "O -2.436 2.008 0.657", "O 1.328 3.213 -0.414", "O -0.870 2.314 -1.373", "H 0.095 1.125 1.946", "H 0.225 -0.776 2.627", "H -1.439 -0.181 1.693", "H -0.681 -0.593 -1.978", "H 3.750 -1.686 0.325", "H 2.181 -3.470 0.486", "H 2.692 -2.524 -1.631", "H -0.711 -3.811 -1.193", "H -2.394 -2.377 -0.412", "H -0.958 -3.454 1.114", "H -0.525 1.333 -1.509", "H -1.975 1.263 1.112", "H -3.311 1.659 0.421", "H 1.230 3.601 0.470", "H 1.626 2.270 -0.263", "H -1.541 2.247 -0.604", "H -0.051 2.807 -0.997"], "saddle 4": ["B -0.143 -0.059 1.722", "Si 0.923 -0.409 0.064", "O 0.232 0.056 -1.455", "Si 2.364 -2.235 -0.280", "Si -1.017 -2.897 -0.354", "F 2.075 0.869 0.003", "O -2.428 1.937 0.629", "O 1.247 3.449 -0.428", "O -0.882 2.347 -1.379", "H 0.000 1.141 1.990", "H 0.290 -0.748 2.650", "H -1.338 -0.319 1.549", "H -0.374 -0.657 -1.732", "H 3.808 -1.911 -0.007", "H 2.047 -3.387 0.611", "H 2.340 -2.728 -1.687", "H -1.036 -4.243 -1.081", "H -2.511 -2.594 -0.464", "H -1.030 -3.437 1.069", "H -0.470 1.404 -1.494", "H -1.933 1.215 1.082", "H -3.282 1.546 0.384", "H 1.111 3.920 0.409", "H 1.666 2.596 -0.180", "H -1.554 2.240 -0.608", "H -0.105 2.904 -1.013"]}, "run_times": ["search by a learned potential (OrbMol-v2) plus a model of solvation (26 atoms): 770 s on 32 vCPUs (Intel Xeon).", "convergence of saddles, with the descents to their ends, by B3LYP-D4 in C-PCM water, in PySCF, 7 runs (26 atoms): 485 to 1,410 s each on 8 vCPUs (AMD EPYC, Intel Xeon).", "relaxation of the lowest candidates by B3LYP-D4 in C-PCM water, in PySCF, 5 runs (26 atoms): 60 to 701 s each on 8 vCPUs (AMD EPYC, Intel Xeon).", "vibrations by B3LYP-D4 in C-PCM water, in PySCF, 9 runs (15 to 26 atoms): 143 to 833 s each on 16 vCPUs (AMD EPYC, Intel Xeon).", "def2-TZVPD single points in PySCF, in four functionals in SMD water, and in ωB97M-V also in C-PCM and a vacuum, 15 runs (2 to 26 atoms): 11 to 912 s each on 4 vCPUs (AMD EPYC, Intel Xeon).", "search by a learned potential (OrbMol-v2) plus a model of solvation, 3 runs (11 to 15 atoms): 18 to 238 s each on 16 vCPUs (AMD EPYC, Intel Xeon).", "relaxation of the lowest candidates by B3LYP-D4 in C-PCM water, in PySCF, 5 runs (2 to 15 atoms): 12 to 117 s each on 4 vCPUs (AMD EPYC, Intel Xeon).", "vibrations by B3LYP-D4 in C-PCM water, in PySCF, 4 runs (2 to 12 atoms): 7 to 198 s each on 4 vCPUs (AMD EPYC).", "search by a learned potential (OrbMol-v2) plus a model of solvation, 2 runs (2 to 5 atoms): 11 to 16 s each on 4 vCPUs (AMD EPYC)."]}